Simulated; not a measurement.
{"formula": "SrLa3Mn4O12", "space_group": "Im-3m", "property": "Bader charges", "method": {"name": "r²SCAN+U (U = 1.7 eV on Mn), with Bader's analysis of the density", "program": "our DFT code", "known_error": "In our tests on over 100 crystals, our DFT code's and VASP's mean charges of an element differed by 0.01 e in the median, and by about 0.3 e at most, in perchlorates, where our DFT code's match a calculation with all the electrons."}, "notes": ["A Bader charge is not an oxidation state: in a salt it's usually smaller, and in an alloy it also counts how the atoms share the space.", "Our own script averages the atoms' charges, and gives any maximum of the density on a bond between two like atoms of a non-metal or metalloid to those atoms.", "Electrons between the atoms, as in an electride, count as an atom's unless the density has a maximum there.", "The remaining notes are on the crystal's structure and ground state.", "r²SCAN+U can choose the wrong magnetic order, or give one to a crystal that really has none."], "caution": "The crystal's structure or ground state is in some doubt; see the notes after the results.", "structure": {"cell": {"a": 7.768}, "sites": [["Sr", "2a", 0, 0, 0], ["La", "6b", 0, 0.5, 0.5], ["Mn", "8c", 0.25, 0.25, 0.25], ["O", "24h", 0, 0.2537, 0.2537]], "relaxed_in": "r²SCAN+U (U = 1.7 eV on Mn)", "starting_structure": "a calculated one from the Alexandria database"}, "values": {"mean_charges_e": {"Sr": 1.63, "La": 2.17, "Mn": 1.86, "O": -1.3}, "mean_basin_volumes_Å3": {"Sr": 15.7, "La": 17.5, "Mn": 6.9, "O": 11.6}}, "ground_state": {"method": "r²SCAN+U", "program": "our DFT code", "energy_above_hull_meV_per_atom": 16, "magnetic_order": "ferromagnetic"}, "notes_on_the_results": {"notes": ["The remaining notes are on the crystal's structure and ground state.", "The crystal lies 16 meV per atom above another structure of this formula, one from the Materials Project in space group R-3c.", "The Mn ions lie on a symmetry axis and, by a rough count from the net moment, may have their d level partly filled, and no run started from a Jahn–Teller distortion that alternates from ion to ion. So r²SCAN+U could have missed a gap that needs such a distortion, or an order of the orbitals or charges.", "The crystal comes out as a metal with its U, which suits insulators: a U favours moments, and an order of charges or orbitals that would open a gap can be missed."]}, "run_times": {"this_property": ["Our DFT code, r²SCAN+U single point with Bader charges (20 atoms, 8×8×8 k-mesh, spin-polarised): 13 s on 16 vCPUs (AMD EPYC)."]}}